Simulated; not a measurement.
{"material": "amorphous B₀.₅Zr₀.₅O₁.₀₇N₀.₄₆ on 4H-SiC", "family": "amorphous insulators on GaN and silicon carbide", "design": {"channel": "4H-SiC", "host": "Zr", "guest": "B", "share": 0.5, "nitrogen": 0.3}, "what": "one periodic stack of amorphous B₀.₅Zr₀.₅O₁.₀₇N₀.₄₆ and 4H-SiC(0001), with two interfaces", "formula": "Zr22B22C120H24N24O53Si120", "method": "Quenched from the melt with the learned potential PET-MAD, and partly relaxed in r²SCAN with the channel's inner planes held. The barriers use this stack's line-up, HSE06 edges for the channel, and dielectric-dependent PBE0 edges for the vibrating glass. The channel is two mirrored halves, whose backs are capped with hydrogen and face each other across a gap.", "check_against_measurements": {"summary": "Barriers for holes were compared with 18 photoemission values from three groups, mostly of simple oxides on GaN. A change of insulator within one group's values was 0.63 eV off, against 1.03 eV for predicting no change, but among the metal oxides alone it was hardly better than predicting no change. Barriers for electrons failed the same check (1.6 eV off, no better than no change), and oxynitrides, the interface's own dipole and the other properties are unchecked.", "properties": {"barrier for holes": {"bar": "missed, with an error in a change of 0.63 eV, where 0.5 was allowed and predicting no change gives 1.03", "least_change_taken_as_resolved": "0.65 eV"}}, "failed": {"barrier for electrons": "an error in a change of 1.63 eV, against a bar of 0.50 and 1.60 for predicting no change"}}, "known_limit": "Against 12 measured cases on GaN and SiC, ten of this method's conduction edges were within about 0.8 eV, as often high as low. MgO's was about 3 eV too low, and that of an oxide of Al and Ti 1.5 eV too high. So a change in the barrier for electrons between insulators was no better than predicting none.", "caveats": ["By our own rule, a cell is partly crystallised if its cations' strongest Bragg peak is over half a perfect crystal's. Glassy ones have 0.15 to 0.4 of it, and some lie between.", "The hybrid's gaps of these glasses can miss those of real films by about 2 eV either way. Silica's is 9.9 eV against a measured 8.9 (Afanas'ev and Stesmans, 2000), and MgO's barriers on GaN are 2.3 eV for holes and 0.1 for electrons, against a measured 1.2 and 2.8 (Supardan and colleagues, 2019)."], "quench_ps": 13.8, "partly_crystallised": false, "strongest_bragg_peak_of_the_cations": 0.227, "barriers_ev": {"electrons": 0.19, "holes": 1.642}, "r2scan_gap_at_one_k_point_ev": 2.264, "largest_force_left_ev_angstrom": 0.07, "structure_from_learned_potential": {"lattice_angstrom": [[9.228, 5.328, 0.0], [-9.228, 5.328, 0.0], [0.0, 0.0, 44.342]], "sites_fractional": [["Si", 0.9964, 0.4983, 0.6191], ["Si", 0.168, 0.8356, 0.6175], ["Si", 0.9975, 0.9989, 0.618], ["Si", 0.1662, 0.3351, 0.6179], ["Si", 0.3344, 0.6658, 0.6168], ["Si", 0.3302, 0.1695, 0.6184], ["Si", 0.4983, 0.5004, 0.6185], ["Si", 0.6621, 0.8304, 0.6185], ["Si", 0.5036, 0.0078, 0.6188], ["Si", 0.6622, 0.3316, 0.6183], ["Si", 0.837, 0.6772, 0.6166], ["Si", 0.8328, 0.1668, 0.6172], ["C", 0.1643, 0.6648, 0.6048], ["C", 0.3339, 0.0034, 0.6042], ["C", 0.1633, 0.1674, 0.6041], ["C", 0.3324, 0.4992, 0.6032], ["C", 0.4993, 0.8371, 0.6041], ["C", 0.4981, 0.3345, 0.604], ["C", 0.6649, 0.667, 0.6035], ["C", 0.8293, 0.9973, 0.6041], ["C", 0.6678, 0.1699, 0.6034], ["C", 0.8316, 0.5023, 0.6054], ["C", 0.0042, 0.8377, 0.6027], ["C", 0.9998, 0.3358, 0.604], ["Si", 0.1659, 0.6658, 0.5615], ["Si", 0.3335, 0.0008, 0.5615], ["Si", 0.1661, 0.1667, 0.5614], ["Si", 0.3332, 0.4995, 0.561], ["Si", 0.5003, 0.8345, 0.5614], ["Si", 0.4996, 0.3336, 0.5614], ["Si", 0.6661, 0.6667, 0.5612], ["Si", 0.832, 0.9988, 0.5614], ["Si", 0.6665, 0.1669, 0.5611], ["Si", 0.8329, 0.5001, 0.5617], ["Si", 0.001, 0.8345, 0.5607], ["Si", 0.0002, 0.3342, 0.5613], ["C", 0.1667, 0.5, 0.5472], ["C", 0.3333, 0.8333, 0.5472], ["C", 0.1667, 1.0, 0.5472], ["C", 0.3333, 0.3333, 0.5472], ["C", 0.5, 0.6667, 0.5472], ["C", 0.5, 0.1667, 0.5472], ["C", 0.6667, 0.5, 0.5472], ["C", 0.8333, 0.8333, 0.5472], ["C", 0.6667, 1.0, 0.5472], ["C", 0.8333, 0.3333, 0.5472], ["C", 0.0, 0.6667, 0.5472], ["C", 0.0, 0.1667, 0.5472], ["Si", 0.1667, 0.5, 0.5045], ["Si", 0.3333, 0.8333, 0.5045], ["Si", 0.1667, 1.0, 0.5045], ["Si", 0.3333, 0.3333, 0.5045], ["Si", 0.5, 0.6667, 0.5045], ["Si", 0.5, 0.1667, 0.5045], ["Si", 0.6667, 0.5, 0.5045], ["Si", 0.8333, 0.8333, 0.5045], ["Si", 0.6667, 1.0, 0.5045], ["Si", 0.8333, 0.3333, 0.5045], ["Si", 0.0, 0.6667, 0.5045], ["Si", 0.0, 0.1667, 0.5045], ["C", 0.1667, 0.6667, 0.4902], ["C", 0.3333, 0.0, 0.4902], ["C", 0.1667, 0.1667, 0.4902], ["C", 0.3333, 0.5, 0.4902], ["C", 0.5, 0.8333, 0.4902], ["C", 0.5, 0.3333, 0.4902], ["C", 0.6667, 0.6667, 0.4902], ["C", 0.8333, 0.0, 0.4902], ["C", 0.6667, 0.1667, 0.4902], ["C", 0.8333, 0.5, 0.4902], ["C", 0.0, 0.8333, 0.4902], ["C", 0.0, 0.3333, 0.4902], ["Si", 0.1667, 0.6667, 0.4477], ["Si", 0.3333, 0.0, 0.4477], ["Si", 0.1667, 0.1667, 0.4477], ["Si", 0.3333, 0.5, 0.4477], ["Si", 0.5, 0.8333, 0.4477], ["Si", 0.5, 0.3333, 0.4477], ["Si", 0.6667, 0.6667, 0.4477], ["Si", 0.8333, 0.0, 0.4477], ["Si", 0.6667, 0.1667, 0.4477], ["Si", 0.8333, 0.5, 0.4477], ["Si", 0.0, 0.8333, 0.4477], ["Si", 0.0, 0.3333, 0.4477], ["C", 1.0, 0.5, 0.4336], ["C", 0.1667, 0.8333, 0.4336], ["C", 0.0, 0.0, 0.4336], ["C", 0.1667, 0.3333, 0.4336], ["C", 0.3333, 0.6667, 0.4336], ["C", 0.3333, 0.1667, 0.4336], ["C", 0.5, 0.5, 0.4336], ["C", 0.6667, 0.8333, 0.4336], ["C", 0.5, 1.0, 0.4336], ["C", 0.6667, 0.3333, 0.4336], ["C", 0.8333, 0.6667, 0.4336], ["C", 0.8333, 0.1667, 0.4336], ["Si", 1.0, 0.5, 0.3909], ["Si", 0.1667, 0.8333, 0.3909], ["Si", 0.0, 0.0, 0.3909], ["Si", 0.1667, 0.3333, 0.3909], ["Si", 0.3333, 0.6667, 0.3909], ["Si", 0.3333, 0.1667, 0.3909], ["Si", 0.5, 0.5, 0.3909], ["Si", 0.6667, 0.8333, 0.3909], ["Si", 0.5, 1.0, 0.3909], ["Si", 0.6667, 0.3333, 0.3909], ["Si", 0.8333, 0.6667, 0.3909], ["Si", 0.8333, 0.1667, 0.3909], ["C", 0.1667, 0.6667, 0.3767], ["C", 0.3333, 0.0, 0.3767], ["C", 0.1667, 0.1667, 0.3767], ["C", 0.3333, 0.5, 0.3767], ["C", 0.5, 0.8333, 0.3767], ["C", 0.5, 0.3333, 0.3767], ["C", 0.6667, 0.6667, 0.3767], ["C", 0.8333, 0.0, 0.3767], ["C", 0.6667, 0.1667, 0.3767], ["C", 0.8333, 0.5, 0.3767], ["C", 0.0, 0.8333, 0.3767], ["C", 0.0, 0.3333, 0.3767], ["H", 0.1667, 0.6667, 0.3525], ["H", 0.3333, 0.0, 0.3525], ["H", 0.1667, 0.1667, 0.3525], ["H", 0.3333, 0.5, 0.3525], ["H", 0.5, 0.8333, 0.3525], ["H", 0.5, 0.3333, 0.3525], ["H", 0.6667, 0.6667, 0.3525], ["H", 0.8333, 0.0, 0.3525], ["H", 0.6667, 0.1667, 0.3525], ["H", 0.8333, 0.5, 0.3525], ["H", 0.0, 0.8333, 0.3525], ["H", 0.0, 0.3333, 0.3525], ["Si", 0.9969, 0.4944, 0.9999], ["Si", 0.1556, 0.826, 0.9992], ["Si", 0.9992, 0.0004, 0.0029], ["Si", 0.1652, 0.327, 0.9978], ["Si", 0.3319, 0.6631, 0.0006], ["Si", 0.3353, 0.1669, 0.9995], ["Si", 0.4986, 0.498, 0.0019], ["Si", 0.6636, 0.8336, 0.0009], ["Si", 0.503, 0.9976, 0.9994], ["Si", 0.6641, 0.3302, 0.9993], ["Si", 0.8301, 0.6704, 0.9973], ["Si", 0.8363, 0.1681, 0.9996], ["C", 0.1645, 0.6647, 0.0133], ["C", 0.3318, 0.9956, 0.0113], ["C", 0.1695, 0.1662, 0.0143], ["C", 0.3293, 0.4953, 0.0138], ["C", 0.4969, 0.8314, 0.0146], ["C", 0.4991, 0.3307, 0.0146], ["C", 0.6657, 0.6674, 0.0139], ["C", 0.8316, 0.9998, 0.0149], ["C", 0.6667, 0.165, 0.0137], ["C", 0.8305, 0.5011, 0.0123], ["C", 0.9958, 0.8311, 0.0148], ["C", 0.0023, 0.3312, 0.0143], ["Si", 0.1662, 0.6664, 0.0564], ["Si", 0.3331, 0.9991, 0.056], ["Si", 0.1677, 0.1675, 0.0569], ["Si", 0.3317, 0.4987, 0.0567], ["Si", 0.4995, 0.8333, 0.0571], ["Si", 0.4998, 0.3326, 0.057], ["Si", 0.6674, 0.6671, 0.0567], ["Si", 0.8329, 0.0002, 0.0571], ["Si", 0.6669, 0.1665, 0.0565], ["Si", 0.8326, 0.5005, 0.0558], ["Si", 0.9988, 0.8322, 0.057], ["Si", 0.0007, 0.3328, 0.0566], ["C", 0.1667, 0.5, 0.0709], ["C", 0.3333, 0.8333, 0.0709], ["C", 0.1667, 1.0, 0.0709], ["C", 0.3333, 0.3333, 0.0709], ["C", 0.5, 0.6667, 0.0709], ["C", 0.5, 0.1667, 0.0709], ["C", 0.6667, 0.5, 0.0709], ["C", 0.8333, 0.8333, 0.0709], ["C", 0.6667, 1.0, 0.0709], ["C", 0.8333, 0.3333, 0.0709], ["C", 0.0, 0.6667, 0.0709], ["C", 0.0, 0.1667, 0.0709], ["Si", 0.1667, 0.5, 0.1136], ["Si", 0.3333, 0.8333, 0.1136], ["Si", 0.1667, 1.0, 0.1136], ["Si", 0.3333, 0.3333, 0.1136], ["Si", 0.5, 0.6667, 0.1136], ["Si", 0.5, 0.1667, 0.1136], ["Si", 0.6667, 0.5, 0.1136], ["Si", 0.8333, 0.8333, 0.1136], ["Si", 0.6667, 1.0, 0.1136], ["Si", 0.8333, 0.3333, 0.1136], ["Si", 0.0, 0.6667, 0.1136], ["Si", 0.0, 0.1667, 0.1136], ["C", 0.1667, 0.6667, 0.1278], ["C", 0.3333, 0.0, 0.1278], ["C", 0.1667, 0.1667, 0.1278], ["C", 0.3333, 0.5, 0.1278], ["C", 0.5, 0.8333, 0.1278], ["C", 0.5, 0.3333, 0.1278], ["C", 0.6667, 0.6667, 0.1278], ["C", 0.8333, 0.0, 0.1278], ["C", 0.6667, 0.1667, 0.1278], ["C", 0.8333, 0.5, 0.1278], ["C", 0.0, 0.8333, 0.1278], ["C", 0.0, 0.3333, 0.1278], ["Si", 0.1667, 0.6667, 0.1704], ["Si", 0.3333, 0.0, 0.1704], ["Si", 0.1667, 0.1667, 0.1704], ["Si", 0.3333, 0.5, 0.1704], ["Si", 0.5, 0.8333, 0.1704], ["Si", 0.5, 0.3333, 0.1704], ["Si", 0.6667, 0.6667, 0.1704], ["Si", 0.8333, 0.0, 0.1704], ["Si", 0.6667, 0.1667, 0.1704], ["Si", 0.8333, 0.5, 0.1704], ["Si", 0.0, 0.8333, 0.1704], ["Si", 0.0, 0.3333, 0.1704], ["C", 1.0, 0.5, 0.1844], ["C", 0.1667, 0.8333, 0.1844], ["C", 0.0, 0.0, 0.1844], ["C", 0.1667, 0.3333, 0.1844], ["C", 0.3333, 0.6667, 0.1844], ["C", 0.3333, 0.1667, 0.1844], ["C", 0.5, 0.5, 0.1844], ["C", 0.6667, 0.8333, 0.1844], ["C", 0.5, 1.0, 0.1844], ["C", 0.6667, 0.3333, 0.1844], ["C", 0.8333, 0.6667, 0.1844], ["C", 0.8333, 0.1667, 0.1844], ["Si", 1.0, 0.5, 0.2271], ["Si", 0.1667, 0.8333, 0.2271], ["Si", 0.0, 0.0, 0.2271], ["Si", 0.1667, 0.3333, 0.2271], ["Si", 0.3333, 0.6667, 0.2271], ["Si", 0.3333, 0.1667, 0.2271], ["Si", 0.5, 0.5, 0.2271], ["Si", 0.6667, 0.8333, 0.2271], ["Si", 0.5, 1.0, 0.2271], ["Si", 0.6667, 0.3333, 0.2271], ["Si", 0.8333, 0.6667, 0.2271], ["Si", 0.8333, 0.1667, 0.2271], ["C", 0.1667, 0.6667, 0.2414], ["C", 0.3333, 0.0, 0.2414], ["C", 0.1667, 0.1667, 0.2414], ["C", 0.3333, 0.5, 0.2414], ["C", 0.5, 0.8333, 0.2414], ["C", 0.5, 0.3333, 0.2414], ["C", 0.6667, 0.6667, 0.2414], ["C", 0.8333, 0.0, 0.2414], ["C", 0.6667, 0.1667, 0.2414], ["C", 0.8333, 0.5, 0.2414], ["C", 0.0, 0.8333, 0.2414], ["C", 0.0, 0.3333, 0.2414], ["H", 0.1667, 0.6667, 0.2655], ["H", 0.3333, 0.0, 0.2655], ["H", 0.1667, 0.1667, 0.2655], ["H", 0.3333, 0.5, 0.2655], ["H", 0.5, 0.8333, 0.2655], ["H", 0.5, 0.3333, 0.2655], ["H", 0.6667, 0.6667, 0.2655], ["H", 0.8333, 0.0, 0.2655], ["H", 0.6667, 0.1667, 0.2655], ["H", 0.8333, 0.5, 0.2655], ["H", 0.0, 0.8333, 0.2655], ["H", 0.0, 0.3333, 0.2655], ["Zr", 0.2531, 0.4945, 0.6913], ["B", 0.3752, 0.5428, 0.8281], ["B", 0.8401, 0.3655, 0.8806], ["O", 0.3376, 0.1676, 0.9616], ["O", 0.0046, 0.0092, 0.966], ["B", 0.9767, 0.4504, 0.6879], ["Zr", 0.2555, 0.5571, 0.8798], ["O", 0.5711, 0.1038, 0.8925], ["B", 0.2129, 0.182, 0.7237], ["N", 0.7224, 0.7213, 0.8127], ["O", 0.6384, 0.5097, 0.712], ["O", 0.2204, 0.2513, 0.8035], ["O", 0.1808, 0.5536, 0.9236], ["N", 0.3852, 0.1549, 0.7976], ["Zr", 0.6135, 0.3279, 0.7874], ["O", 0.993, 0.4776, 0.964], ["O", 0.4879, 0.6694, 0.6985], ["N", 0.3559, 0.6656, 0.6555], ["O", 0.6343, 0.7972, 0.656], ["O", 0.5142, 0.4078, 0.7581], ["O", 0.1159, 0.8099, 0.9625], ["Zr", 0.5323, 0.2066, 0.9264], ["O", 0.845, 0.3649, 0.795], ["O", 0.4446, 0.6289, 0.8531], ["O", 0.845, 0.1703, 0.6533], ["O", 0.7673, 0.5218, 0.7602], ["O", 0.3314, 0.1882, 0.6551], ["O", 0.4077, 0.5844, 0.9174], ["O", 0.9716, 0.1085, 0.9164], ["Zr", 0.27, 0.7521, 0.7541], ["O", 0.0949, 0.347, 0.8869], ["B", 0.3985, 0.0824, 0.7183], ["Zr", 0.583, 0.7752, 0.7835], ["O", 0.2261, 0.663, 0.7098], ["Zr", 0.8865, 0.7198, 0.7845], ["O", 0.9059, 0.9204, 0.8587], ["Zr", 0.3201, 0.4334, 0.7669], ["B", 0.5658, 0.1698, 0.6721], ["O", 0.3338, 0.7854, 0.885], ["B", 0.9922, 0.7877, 0.9474], ["O", 0.6652, 0.674, 0.7515], ["Zr", 0.0263, 0.5385, 0.8197], ["N", 0.8398, 0.7031, 0.9573], ["N", 0.0651, 0.0842, 0.7204], ["O", 0.0168, 0.8774, 0.9222], ["B", 0.2336, 0.0201, 0.8829], ["N", 0.6657, 0.9238, 0.7502], ["B", 0.6104, 0.9426, 0.9485], ["N", 0.7574, 0.0611, 0.8683], ["N", 0.8207, 0.346, 0.9095], ["O", 0.3577, 0.9367, 0.7212], ["B", 0.4324, 0.05, 0.7958], ["O", 0.1799, 0.8315, 0.6547], ["O", 0.6473, 0.4649, 0.8198], ["B", 0.9176, 0.8473, 0.6708], ["B", 0.7406, 0.0591, 0.7347], ["B", 0.6112, 0.5698, 0.814], ["N", 0.0306, 0.3684, 0.7021], ["B", 0.644, 0.5276, 0.745], ["O", 0.1604, 0.307, 0.96], ["Zr", 0.5915, 0.5637, 0.927], ["O", 0.3089, 0.1299, 0.7299], ["O", 0.7803, 0.0383, 0.7055], ["N", 0.8917, 0.8287, 0.7037], ["N", 0.1963, 0.8999, 0.8618], ["N", 0.6587, 0.8521, 0.9623], ["B", 0.6623, 0.0523, 0.8929], ["B", 0.2233, 0.7818, 0.8704], ["B", 0.5017, 0.6627, 0.6656], ["O", 0.0717, 0.6038, 0.772], ["O", 0.9806, 0.4953, 0.6578], ["Zr", 0.4432, 0.3279, 0.6877], ["O", 0.1607, 0.3351, 0.6555], ["Zr", 0.7725, 0.1534, 0.8243], ["N", 0.0257, 0.7354, 0.8186], ["O", 0.1779, 0.1147, 0.881], ["N", 0.5207, 0.1854, 0.7019], ["Zr", 0.7027, 0.8321, 0.855], ["O", 0.6644, 0.9741, 0.9187], ["N", 0.3758, 0.647, 0.7617], ["O", 0.3474, 0.6644, 0.964], ["O", 0.6436, 0.3105, 0.9629], ["O", 0.6521, 0.9268, 0.8176], ["N", 0.9856, 0.2134, 0.825], ["Zr", 0.9875, 0.338, 0.9335], ["O", 0.3614, 0.9094, 0.7867], ["Zr", 0.334, 0.8344, 0.6784], ["N", 0.6488, 0.3193, 0.6577], ["Zr", 0.7775, 0.5273, 0.6799], ["O", 0.9933, 0.8722, 0.7546], ["B", 0.3116, 0.5991, 0.937], ["O", 0.1252, 0.6354, 0.8601], ["N", 0.4929, 0.5152, 0.6578], ["Zr", 0.8279, 0.9007, 0.932], ["Zr", 0.9513, 0.3929, 0.7492], ["O", 0.105, 0.3638, 0.7634], ["N", 0.856, 0.7082, 0.6547], ["O", 0.3104, 0.0522, 0.9099], ["O", 0.8467, 0.1748, 0.9629], ["B", 0.1352, 0.3065, 0.818], ["B", 0.1159, 0.878, 0.8331], ["O", 0.1351, 0.0025, 0.8178], ["Zr", 0.98, 0.1564, 0.6829], ["N", 0.9845, 0.9865, 0.6565], ["B", 0.9901, 0.9304, 0.7267], ["N", 0.2873, 0.3419, 0.7169], ["O", 0.5862, 0.1256, 0.7998], ["O", 0.5037, 0.4966, 0.9655], ["O", 0.911, 0.4998, 0.7083], ["N", 0.2141, 0.4628, 0.8261], ["O", 0.5348, 0.3773, 0.9081], ["N", 0.4649, 0.5343, 0.8053], ["N", 0.5077, 0.0282, 0.6578], ["O", 0.7015, 0.7464, 0.8995], ["B", 0.2468, 0.131, 0.8066], ["O", 0.5269, 0.9974, 0.9606], ["Zr", 0.1634, 0.1104, 0.933], ["Zr", 0.9976, 0.1342, 0.8691], ["Zr", 0.6894, 0.8088, 0.714], ["O", 0.8539, 0.376, 0.8513], ["O", 0.7779, 0.1935, 0.7449]]}, "structure_after_r2scan": {"lattice_angstrom": [[9.228, 5.328, 0.0], [-9.228, 5.328, 0.0], [0.0, 0.0, 44.342]], "sites_fractional": [["Si", 0.9979, 0.4976, 0.619], ["Si", 0.1696, 0.8351, 0.6177], ["Si", 0.9994, 0.9987, 0.618], ["Si", 0.1672, 0.3345, 0.6177], ["Si", 0.3359, 0.6656, 0.617], ["Si", 0.332, 0.1694, 0.6188], ["Si", 0.4987, 0.4999, 0.6189], ["Si", 0.6637, 0.8302, 0.6185], ["Si", 0.5047, 0.0065, 0.6187], ["Si", 0.6626, 0.3301, 0.6182], ["Si", 0.8379, 0.6775, 0.617], ["Si", 0.8341, 0.1661, 0.6173], ["C", 0.1654, 0.6643, 0.6049], ["C", 0.3349, 0.0031, 0.6044], ["C", 0.1653, 0.1673, 0.6042], ["C", 0.3331, 0.4988, 0.6033], ["C", 0.5006, 0.8364, 0.604], ["C", 0.4991, 0.3341, 0.6041], ["C", 0.666, 0.6666, 0.6035], ["C", 0.8308, 0.9972, 0.6041], ["C", 0.6693, 0.1691, 0.6034], ["C", 0.8326, 0.5019, 0.6059], ["C", 0.0055, 0.8369, 0.6028], ["C", 0.0005, 0.3351, 0.604], ["Si", 0.1661, 0.6656, 0.5616], ["Si", 0.3335, 0.0008, 0.5616], ["Si", 0.1664, 0.1666, 0.5615], ["Si", 0.3333, 0.4994, 0.5611], ["Si", 0.5005, 0.8344, 0.5614], ["Si", 0.4996, 0.3336, 0.5615], ["Si", 0.6662, 0.6665, 0.5613], ["Si", 0.8322, 0.9988, 0.5615], ["Si", 0.6667, 0.1667, 0.5612], ["Si", 0.8329, 0.5001, 0.5618], ["Si", 0.0013, 0.8344, 0.5609], ["Si", 0.0003, 0.3341, 0.5613], ["C", 0.1667, 0.5, 0.5472], ["C", 0.3333, 0.8333, 0.5472], ["C", 0.1667, 1.0, 0.5472], ["C", 0.3333, 0.3333, 0.5472], ["C", 0.5, 0.6667, 0.5472], ["C", 0.5, 0.1667, 0.5472], ["C", 0.6667, 0.5, 0.5472], ["C", 0.8333, 0.8333, 0.5472], ["C", 0.6667, 1.0, 0.5472], ["C", 0.8333, 0.3333, 0.5472], ["C", 0.0, 0.6667, 0.5472], ["C", 0.0, 0.1667, 0.5472], ["Si", 0.1667, 0.5, 0.5045], ["Si", 0.3333, 0.8333, 0.5045], ["Si", 0.1667, 1.0, 0.5045], ["Si", 0.3333, 0.3333, 0.5045], ["Si", 0.5, 0.6667, 0.5045], ["Si", 0.5, 0.1667, 0.5045], ["Si", 0.6667, 0.5, 0.5045], ["Si", 0.8333, 0.8333, 0.5045], ["Si", 0.6667, 1.0, 0.5045], ["Si", 0.8333, 0.3333, 0.5045], ["Si", 0.0, 0.6667, 0.5045], ["Si", 0.0, 0.1667, 0.5045], ["C", 0.1667, 0.6667, 0.4902], ["C", 0.3333, 0.0, 0.4902], ["C", 0.1667, 0.1667, 0.4902], ["C", 0.3333, 0.5, 0.4902], ["C", 0.5, 0.8333, 0.4902], ["C", 0.5, 0.3333, 0.4902], ["C", 0.6667, 0.6667, 0.4902], ["C", 0.8333, 0.0, 0.4902], ["C", 0.6667, 0.1667, 0.4902], ["C", 0.8333, 0.5, 0.4902], ["C", 0.0, 0.8333, 0.4902], ["C", 0.0, 0.3333, 0.4902], ["Si", 0.1667, 0.6667, 0.4477], ["Si", 0.3333, 0.0, 0.4477], ["Si", 0.1667, 0.1667, 0.4477], ["Si", 0.3333, 0.5, 0.4477], ["Si", 0.5, 0.8333, 0.4477], ["Si", 0.5, 0.3333, 0.4477], ["Si", 0.6667, 0.6667, 0.4477], ["Si", 0.8333, 0.0, 0.4477], ["Si", 0.6667, 0.1667, 0.4477], ["Si", 0.8333, 0.5, 0.4477], ["Si", 0.0, 0.8333, 0.4477], ["Si", 0.0, 0.3333, 0.4477], ["C", 1.0, 0.5, 0.4336], ["C", 0.1667, 0.8333, 0.4336], ["C", 0.0, 0.0, 0.4336], ["C", 0.1667, 0.3333, 0.4336], ["C", 0.3333, 0.6667, 0.4336], ["C", 0.3333, 0.1667, 0.4336], ["C", 0.5, 0.5, 0.4336], ["C", 0.6667, 0.8333, 0.4336], ["C", 0.5, 1.0, 0.4336], ["C", 0.6667, 0.3333, 0.4336], ["C", 0.8333, 0.6667, 0.4336], ["C", 0.8333, 0.1667, 0.4336], ["Si", 1.0, 0.5, 0.3909], ["Si", 0.1667, 0.8333, 0.3909], ["Si", 0.0, 0.0, 0.3909], ["Si", 0.1667, 0.3333, 0.3909], ["Si", 0.3333, 0.6667, 0.3909], ["Si", 0.3333, 0.1667, 0.3909], ["Si", 0.5, 0.5, 0.3909], ["Si", 0.6667, 0.8333, 0.3909], ["Si", 0.5, 1.0, 0.3909], ["Si", 0.6667, 0.3333, 0.3909], ["Si", 0.8333, 0.6667, 0.3909], ["Si", 0.8333, 0.1667, 0.3909], ["C", 0.1667, 0.6667, 0.3767], ["C", 0.3333, 0.0, 0.3767], ["C", 0.1667, 0.1667, 0.3767], ["C", 0.3333, 0.5, 0.3767], ["C", 0.5, 0.8333, 0.3767], ["C", 0.5, 0.3333, 0.3767], ["C", 0.6667, 0.6667, 0.3767], ["C", 0.8333, 0.0, 0.3767], ["C", 0.6667, 0.1667, 0.3767], ["C", 0.8333, 0.5, 0.3767], ["C", 0.0, 0.8333, 0.3767], ["C", 0.0, 0.3333, 0.3767], ["H", 0.1667, 0.6667, 0.3525], ["H", 0.3333, 0.0, 0.3525], ["H", 0.1667, 0.1667, 0.3525], ["H", 0.3333, 0.5, 0.3525], ["H", 0.5, 0.8333, 0.3525], ["H", 0.5, 0.3333, 0.3525], ["H", 0.6667, 0.6667, 0.3525], ["H", 0.8333, 0.0, 0.3525], ["H", 0.6667, 0.1667, 0.3525], ["H", 0.8333, 0.5, 0.3525], ["H", 0.0, 0.8333, 0.3525], ["H", 0.0, 0.3333, 0.3525], ["Si", 0.9967, 0.4945, 0.9997], ["Si", 0.1568, 0.8263, 0.9996], ["Si", 0.0008, 0.0014, 0.0027], ["Si", 0.1653, 0.3302, 0.9989], ["Si", 0.3332, 0.664, 0.0008], ["Si", 0.3333, 0.167, 0.9998], ["Si", 0.4994, 0.4983, 0.0018], ["Si", 0.6643, 0.8337, 0.0009], ["Si", 0.5038, 0.9981, 0.9991], ["Si", 0.6638, 0.3297, 0.9992], ["Si", 0.8309, 0.6701, 0.9977], ["Si", 0.8371, 0.1681, 0.9997], ["C", 0.1649, 0.6643, 0.0133], ["C", 0.3322, 0.996, 0.0113], ["C", 0.1687, 0.1673, 0.0147], ["C", 0.3313, 0.4971, 0.0141], ["C", 0.4976, 0.8322, 0.0146], ["C", 0.4991, 0.3309, 0.0145], ["C", 0.6662, 0.6675, 0.014], ["C", 0.8327, 0.9998, 0.0148], ["C", 0.6672, 0.1652, 0.0136], ["C", 0.8307, 0.5007, 0.0123], ["C", 0.9969, 0.8319, 0.015], ["C", 0.0012, 0.3321, 0.0147], ["Si", 0.1662, 0.6661, 0.0564], ["Si", 0.3332, 0.999, 0.0559], ["Si", 0.1674, 0.1675, 0.057], ["Si", 0.3322, 0.4989, 0.0567], ["Si", 0.4996, 0.8335, 0.057], ["Si", 0.4997, 0.3325, 0.0568], ["Si", 0.6674, 0.6672, 0.0566], ["Si", 0.8331, 0.0002, 0.057], ["Si", 0.6669, 0.1664, 0.0564], ["Si", 0.8325, 0.5004, 0.0558], ["Si", 0.9989, 0.8323, 0.057], ["Si", 0.0004, 0.3329, 0.0567], ["C", 0.1667, 0.5, 0.0709], ["C", 0.3333, 0.8333, 0.0709], ["C", 0.1667, 1.0, 0.0709], ["C", 0.3333, 0.3333, 0.0709], ["C", 0.5, 0.6667, 0.0709], ["C", 0.5, 0.1667, 0.0709], ["C", 0.6667, 0.5, 0.0709], ["C", 0.8333, 0.8333, 0.0709], ["C", 0.6667, 1.0, 0.0709], ["C", 0.8333, 0.3333, 0.0709], ["C", 0.0, 0.6667, 0.0709], ["C", 0.0, 0.1667, 0.0709], ["Si", 0.1667, 0.5, 0.1136], ["Si", 0.3333, 0.8333, 0.1136], ["Si", 0.1667, 1.0, 0.1136], ["Si", 0.3333, 0.3333, 0.1136], ["Si", 0.5, 0.6667, 0.1136], ["Si", 0.5, 0.1667, 0.1136], ["Si", 0.6667, 0.5, 0.1136], ["Si", 0.8333, 0.8333, 0.1136], ["Si", 0.6667, 1.0, 0.1136], ["Si", 0.8333, 0.3333, 0.1136], ["Si", 0.0, 0.6667, 0.1136], ["Si", 0.0, 0.1667, 0.1136], ["C", 0.1667, 0.6667, 0.1278], ["C", 0.3333, 0.0, 0.1278], ["C", 0.1667, 0.1667, 0.1278], ["C", 0.3333, 0.5, 0.1278], ["C", 0.5, 0.8333, 0.1278], ["C", 0.5, 0.3333, 0.1278], ["C", 0.6667, 0.6667, 0.1278], ["C", 0.8333, 0.0, 0.1278], ["C", 0.6667, 0.1667, 0.1278], ["C", 0.8333, 0.5, 0.1278], ["C", 0.0, 0.8333, 0.1278], ["C", 0.0, 0.3333, 0.1278], ["Si", 0.1667, 0.6667, 0.1704], ["Si", 0.3333, 0.0, 0.1704], ["Si", 0.1667, 0.1667, 0.1704], ["Si", 0.3333, 0.5, 0.1704], ["Si", 0.5, 0.8333, 0.1704], ["Si", 0.5, 0.3333, 0.1704], ["Si", 0.6667, 0.6667, 0.1704], ["Si", 0.8333, 0.0, 0.1704], ["Si", 0.6667, 0.1667, 0.1704], ["Si", 0.8333, 0.5, 0.1704], ["Si", 0.0, 0.8333, 0.1704], ["Si", 0.0, 0.3333, 0.1704], ["C", 1.0, 0.5, 0.1844], ["C", 0.1667, 0.8333, 0.1844], ["C", 0.0, 0.0, 0.1844], ["C", 0.1667, 0.3333, 0.1844], ["C", 0.3333, 0.6667, 0.1844], ["C", 0.3333, 0.1667, 0.1844], ["C", 0.5, 0.5, 0.1844], ["C", 0.6667, 0.8333, 0.1844], ["C", 0.5, 1.0, 0.1844], ["C", 0.6667, 0.3333, 0.1844], ["C", 0.8333, 0.6667, 0.1844], ["C", 0.8333, 0.1667, 0.1844], ["Si", 1.0, 0.5, 0.2271], ["Si", 0.1667, 0.8333, 0.2271], ["Si", 0.0, 0.0, 0.2271], ["Si", 0.1667, 0.3333, 0.2271], ["Si", 0.3333, 0.6667, 0.2271], ["Si", 0.3333, 0.1667, 0.2271], ["Si", 0.5, 0.5, 0.2271], ["Si", 0.6667, 0.8333, 0.2271], ["Si", 0.5, 1.0, 0.2271], ["Si", 0.6667, 0.3333, 0.2271], ["Si", 0.8333, 0.6667, 0.2271], ["Si", 0.8333, 0.1667, 0.2271], ["C", 0.1667, 0.6667, 0.2414], ["C", 0.3333, 0.0, 0.2414], ["C", 0.1667, 0.1667, 0.2414], ["C", 0.3333, 0.5, 0.2414], ["C", 0.5, 0.8333, 0.2414], ["C", 0.5, 0.3333, 0.2414], ["C", 0.6667, 0.6667, 0.2414], ["C", 0.8333, 0.0, 0.2414], ["C", 0.6667, 0.1667, 0.2414], ["C", 0.8333, 0.5, 0.2414], ["C", 0.0, 0.8333, 0.2414], ["C", 0.0, 0.3333, 0.2414], ["H", 0.1667, 0.6667, 0.2655], ["H", 0.3333, 0.0, 0.2655], ["H", 0.1667, 0.1667, 0.2655], ["H", 0.3333, 0.5, 0.2655], ["H", 0.5, 0.8333, 0.2655], ["H", 0.5, 0.3333, 0.2655], ["H", 0.6667, 0.6667, 0.2655], ["H", 0.8333, 0.0, 0.2655], ["H", 0.6667, 0.1667, 0.2655], ["H", 0.8333, 0.5, 0.2655], ["H", 0.0, 0.8333, 0.2655], ["H", 0.0, 0.3333, 0.2655], ["Zr", 0.2602, 0.494, 0.6907], ["B", 0.3854, 0.5419, 0.8288], ["B", 0.8427, 0.361, 0.8812], ["O", 0.3293, 0.1667, 0.9625], ["O", 0.0089, 0.0098, 0.9658], ["B", 0.9832, 0.4492, 0.6883], ["Zr", 0.2634, 0.5586, 0.8802], ["O", 0.5811, 0.0996, 0.8886], ["B", 0.2208, 0.1894, 0.723], ["N", 0.7369, 0.7159, 0.8123], ["O", 0.6491, 0.5057, 0.7118], ["O", 0.2308, 0.2544, 0.8028], ["O", 0.1861, 0.5538, 0.9239], ["N", 0.3942, 0.1556, 0.7967], ["Zr", 0.6253, 0.3294, 0.7878], ["O", 0.9906, 0.4755, 0.9637], ["O", 0.4943, 0.6709, 0.6987], ["N", 0.3605, 0.668, 0.6557], ["O", 0.6387, 0.7976, 0.656], ["O", 0.5249, 0.4092, 0.7585], ["O", 0.1167, 0.8093, 0.9629], ["Zr", 0.5698, 0.2233, 0.9227], ["O", 0.855, 0.3663, 0.7959], ["O", 0.4522, 0.6232, 0.8546], ["O", 0.8469, 0.1693, 0.6535], ["O", 0.7763, 0.5202, 0.7603], ["O", 0.3367, 0.1887, 0.6557], ["O", 0.4139, 0.5865, 0.9182], ["O", 0.986, 0.11, 0.9163], ["Zr", 0.2786, 0.753, 0.7545], ["O", 0.0971, 0.3481, 0.8874], ["B", 0.4084, 0.083, 0.7179], ["Zr", 0.5964, 0.7725, 0.7834], ["O", 0.2342, 0.6631, 0.7106], ["Zr", 0.905, 0.7201, 0.7833], ["O", 0.9241, 0.9217, 0.8583], ["Zr", 0.3312, 0.4359, 0.767], ["B", 0.5745, 0.1671, 0.6721], ["O", 0.341, 0.7842, 0.8858], ["B", 0.9918, 0.7835, 0.9476], ["O", 0.6757, 0.6734, 0.7507], ["Zr", 0.0368, 0.5366, 0.8202], ["N", 0.8407, 0.7028, 0.9576], ["N", 0.0741, 0.0889, 0.7205], ["O", 0.0193, 0.8717, 0.922], ["B", 0.2524, 0.0257, 0.8817], ["N", 0.6715, 0.9206, 0.75], ["B", 0.6136, 0.9421, 0.9483], ["N", 0.7728, 0.0581, 0.8683], ["N", 0.8149, 0.3347, 0.91], ["O", 0.3598, 0.9373, 0.7218], ["B", 0.4409, 0.0507, 0.7959], ["O", 0.1844, 0.83, 0.6549], ["O", 0.6501, 0.4574, 0.821], ["B", 0.9234, 0.8485, 0.671], ["B", 0.7488, 0.0577, 0.7355], ["B", 0.6215, 0.5674, 0.8145], ["N", 0.0375, 0.368, 0.7024], ["B", 0.6543, 0.5269, 0.7447], ["O", 0.1587, 0.3205, 0.9616], ["Zr", 0.6006, 0.5692, 0.9273], ["O", 0.325, 0.1443, 0.7266], ["O", 0.7877, 0.04, 0.7062], ["N", 0.9016, 0.8329, 0.7039], ["N", 0.2114, 0.9035, 0.8612], ["N", 0.6619, 0.8521, 0.9622], ["B", 0.6724, 0.0489, 0.8913], ["B", 0.2345, 0.7843, 0.8702], ["B", 0.506, 0.6624, 0.6656], ["O", 0.0753, 0.6071, 0.772], ["O", 0.9824, 0.4938, 0.6582], ["Zr", 0.4516, 0.3239, 0.6888], ["O", 0.1623, 0.3343, 0.6552], ["Zr", 0.7822, 0.1497, 0.8239], ["N", 0.0402, 0.7394, 0.8184], ["O", 0.1926, 0.1172, 0.8804], ["N", 0.5336, 0.1831, 0.7022], ["Zr", 0.7222, 0.8295, 0.8545], ["O", 0.6721, 0.9776, 0.9187], ["N", 0.3845, 0.6487, 0.7637], ["O", 0.3522, 0.6672, 0.9643], ["O", 0.6452, 0.3108, 0.9627], ["O", 0.6705, 0.9257, 0.8173], ["N", 0.9968, 0.2143, 0.825], ["Zr", 0.9976, 0.3375, 0.9346], ["O", 0.3704, 0.91, 0.7869], ["Zr", 0.3386, 0.8337, 0.6787], ["N", 0.6517, 0.3171, 0.6578], ["Zr", 0.7865, 0.5237, 0.6789], ["O", 0.0082, 0.8781, 0.7542], ["B", 0.317, 0.6007, 0.9374], ["O", 0.1343, 0.6377, 0.86], ["N", 0.4936, 0.5146, 0.6581], ["Zr", 0.8351, 0.907, 0.9325], ["Zr", 0.9596, 0.394, 0.7491], ["O", 0.1156, 0.371, 0.7643], ["N", 0.8577, 0.7075, 0.6553], ["O", 0.3298, 0.0579, 0.9087], ["O", 0.85, 0.1731, 0.9629], ["B", 0.1448, 0.3088, 0.8173], ["B", 0.1289, 0.881, 0.8328], ["O", 0.1476, 0.0066, 0.8179], ["Zr", 0.9828, 0.1556, 0.6826], ["N", 0.9892, 0.9872, 0.6565], ["B", 0.0016, 0.9356, 0.7263], ["N", 0.2965, 0.3487, 0.7174], ["O", 0.5936, 0.1257, 0.8016], ["O", 0.5087, 0.4981, 0.9654], ["O", 0.9172, 0.4988, 0.7087], ["N", 0.2237, 0.4643, 0.8263], ["O", 0.5551, 0.3884, 0.9071], ["N", 0.4761, 0.5357, 0.8063], ["N", 0.5116, 0.0247, 0.6578], ["O", 0.7125, 0.7512, 0.8997], ["B", 0.2568, 0.133, 0.8057], ["O", 0.5311, 0.9972, 0.9605], ["Zr", 0.1722, 0.0948, 0.9318], ["Zr", 0.0104, 0.1364, 0.8692], ["Zr", 0.697, 0.8084, 0.7132], ["O", 0.8634, 0.375, 0.8522], ["O", 0.7886, 0.1912, 0.7468]]}, "definitions": "The barrier for holes is the channel's valence edge less the insulator's, and that for electrons is the insulator's conduction edge less the channel's. By our own rule, the glass's valence edge passes over one filled level for every 20 anions, which in oxides usually puts it 0.2 to 0.7 eV under the highest, and with nitrogen can put it further. Its conduction edge passes over up to as many empty levels that are spread over fewer than ten atoms.", "run_times": ["r²SCAN and HSE06 on the channel's crystal (8 atoms): 8 s on 16 vCPUs (Intel Xeon).", "melt, quench and vibrations of the glass with PET-MAD, 6 runs (116 atoms): 2,058 to 3,428 s each on 4 vCPUs (AMD EPYC).", "r²SCAN relaxation of the glass in the DFT code, 6 runs (116 atoms): 168 to 558 s each on 16 vCPUs (AMD EPYC, Intel Xeon).", "levels of the glass in the DFT code, once with HSE06 and twice with dielectric-dependent PBE0, 6 runs (116 atoms): 211 to 579 s each on 16 vCPUs (AMD EPYC, Intel Xeon).", "melt and quench of the insulator on the channel with PET-MAD, 10 runs (289 atoms): 886 to 1,670 s each on 16 vCPUs (AMD EPYC, Intel Xeon).", "r²SCAN relaxation of the stack in the DFT code, 10 runs (385 atoms): 208 to 680 s each on 16 vCPUs (AMD EPYC, Intel Xeon)."]}